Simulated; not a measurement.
{"formula": "KPb2MnBr8", "space_group": "P2/m", "property": "orbital make-up of the electronic states", "method": {"name": "r²SCAN+U+rVV10 (U = 1.7 eV on Mn), with Löwdin's projections of the states", "program": "our DFT code", "known_error": "In our tests on eleven compounds of Cr to Ni, VASP's U, which acts on other orbitals than our DFT code's, gave the d states 1 to 9 points more of the valence edge, in one made the lowest empty state another band's, and moved the d states' centre up by up to 0.4 eV and the anion's p down by up to 0.6 in the five where those were compared, while another choice of orbitals often changes a share by 10 to 60% of itself."}, "notes": ["Our DFT code projects the states on free atoms' orbitals, made orthogonal by Löwdin's method, and our own script averages over energy, so counts and shares are approximate.", "A shell's centre is the mean energy of the middle 80% of its filled states, over all its element's atoms, and its marks are the means around their 10% and 90% points. Its count includes its share of the bonds, so a formally empty shell has one too.", "Energies are from the Fermi level, and states are counted down to −12 eV, or −17 for K 3p, Pb 6s, Pb 6p and Br 4p. A shell may have gaps between its marks, so its centre is a mean and needn't be a level. Weight in a distant band can pull a mark far out, and the centre too.", "The U lowers the filled states of the shell that it acts on and raises the empty ones, so these figures depend on its size.", "Densities of states are of both spins, and are converged to about 5%, except beside narrow peaks and in dips. Those at the Fermi level are averaged over about 0.1 eV, so beside a steep edge they take in its tail.", "The empty d shell of K isn't projected on, though those of Ca, Sr and Ba are. So the other atoms' figures take in part of that weight, and can read up to about a fifth higher than they would beside one of those three.", "The rest of the states lies in shells that aren't named, such as most elements' outer s, or in no orbital, as between the atoms. Most metals' empty p shells aren't projected on, so their neighbours' counts and shares take in part of that weight.", "These states are calculated without spin–orbit coupling, which would split Br 4p and Pb 6p.", "The remaining notes are on the crystal's structure and ground state.", "r²SCAN+U+rVV10 can choose the wrong magnetic order, or give one to a crystal that really has none."], "caution": "The crystal's structure or ground state is in some doubt; see the notes after the results.", "structure": {"cell": {"a": 6.559, "b": 8.894, "c": 6.883, "beta": 92.07}, "sites": [["K", "1a", 0, 0, 0], ["Pb", "2l", 0.5, 0.2603, 0.5], ["Mn", "1b", 0, 0.5, 0], ["Br", "2m", 0.262, 0, 0.6303], ["Br", "2n", 0.2303, 0.5, 0.6741], ["Br", "4o", 0.238, 0.2925, 0.1426]], "relaxed_in": "r²SCAN+U+rVV10 (U = 1.7 eV on Mn)", "starting_structure": "a calculated one from the Alexandria database"}, "values": {"filled_shells": {"K 3p": {"electrons_per_atom": 6.0, "centre_eV": -12.01, "lower_mark_eV": -12.1, "upper_mark_eV": -12.0}, "Pb 6s": {"electrons_per_atom": 1.9, "centre_eV": -6.63, "lower_mark_eV": -8.1, "upper_mark_eV": -0.8}, "Pb 6p": {"electrons_per_atom": 1.4, "centre_eV": null, "lower_mark_eV": null, "upper_mark_eV": -1.6}, "Mn 3d": {"electrons_per_atom": 5.2, "centre_eV": -3.66, "lower_mark_eV": -4.2, "upper_mark_eV": -1.4}, "Br 4p": {"electrons_per_atom": 5.5, "centre_eV": -1.65, "lower_mark_eV": -3.3, "upper_mark_eV": -0.6}}, "states_at_the_fermi_level_per_eV_per_atom": 0.32, "mean_states_per_eV_per_atom_in_ranges_from_the_fermi_level": {"−1.5 to 0 eV": 1.3, "−0.3 to 0 eV": 0.53, "0 to 0.3 eV": 0.21, "0 to 1.5 eV": 0.055}, "shares_at_the_fermi_level_percent": {"Br 4p": 77, "Pb 6s": 13, "Mn 3d": 8, "Pb 6p": 1, "the rest": 1}, "states_at_the_fermi_level_per_eV_per_atom_of_its_element": {"Pb 6s": 0.25, "Pb 6p": 0.023, "Mn 3d": 0.31, "Br 4p": 0.37}}, "ground_state": {"method": "r²SCAN+U+rVV10", "program": "our DFT code", "energy_above_hull_meV_per_atom": 98, "magnetic_order": "antiferromagnetic", "kind_of_order_is_decided_in_this_method": false}, "notes_on_the_results": {"notes": ["Part of Pb 6p lies far down, among the s bands, which pull its lower mark down to −14.0 eV, and can pull its centre too, which comes out at −4.08 eV, so neither is given as a value.", "Within 1.5 eV of the Fermi level the density of states, per eV and atom and averaged over about 0.1 eV, is highest (2.00) at −0.80 eV. It stays above half of that from −1.73 to −0.48 eV, which reaches beyond those 1.5 eV. Within 1.5 eV of the Fermi level it is lowest (0.000) at the upper end of that range.", "The remaining notes are on the crystal's structure and ground state.", "The magnetic order is undecided, since the lowest states are too close to rank with confidence.", "The electrons with a U may settle in several states, and this is the lowest that a search found in this cell.", "The ground state's Fermi level lies about 0.5 eV below a gap of about 2.9 eV, with 2 holes between them for every 24 atoms.", "The crystal comes out as a metal with its U, which suits insulators: a U favours moments, and an order of charges or orbitals that would open a gap can be missed."]}, "run_times": {"this_property": ["Our DFT code, r²SCAN+U+rVV10 single point with density of states (24 atoms, 90 k-points, 400-point k-mesh for the density of states, spin-polarised): 4.7 min on 16 vCPUs (Intel Xeon)."]}}